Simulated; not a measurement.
{"formula": "SnS2", "space_group": "P-3m1", "property": "point defect", "of": {"defect": "F on S's site"}, "method": {"name": "r²SCAN+rVV10 supercell at one k-point, searched from several starting structures in PBEsol, corrected for its size, and set against HSE06's band edges", "program": "VASP 6.6.1, with our DFT code for the band edges and the permittivity, and pydefect 0.10.1 for the correction", "known_error": "Twenty donors' levels were 0.15 eV from measured ones on average, but the seven deeper than 0.1 eV were 0.4 off and the worst 1.4; formation energies were 0.5 eV off for Schottky and Frenkel pairs, nearly all in halides, and a like calculation of neutral oxygen vacancies was 0.8 eV off."}, "notes": ["Charges from +1 to −1 were calculated, in a supercell of 54 atoms whose images lie 11.0 Å apart. There, at one mean-value k-point, away from Γ, VASP relaxed nine defect structures with PBEsol, and then, with r²SCAN+rVV10, the best at each charge that the defect held. A relaxation stops, often at its first step in the second functional, once it is predicted to gain under 4 meV more in the first or 8 meV in the second, and that gain is counted. One that runs out of steps may have up to 50 meV left. The size correction (after Kumagai and Oba) uses a static permittivity of 5.6 to 17.0 by axis.", "Only the nearest neighbours are listed, so longer bonds may be left out.", "The remaining notes are on the crystal's structure and ground state.", "The gap in r²SCAN+rVV10 is typically 20 to 30% too narrow, by our tests."], "caution": "Some of these results are doubtful; see the notes after them.", "structure": {"cell": {"a": 3.661, "c": 5.965}, "sites": [["Sn", "1a", 0, 0, 0], ["S", "2d", "1/3", "2/3", 0.2455]], "relaxed_in": "r²SCAN+rVV10", "starting_structure": "a measured one from the Crystallography Open Database"}, "values": {"host_band_gap_eV": 2.32, "stable_charges": [1, 0], "further_charges_may_be_stable": true, "transition_levels": [{"charges": "+1/0", "above_valence_band_eV": null, "below_conduction_band_eV": null}], "formation_energy_with_fermi_level_at_valence_band_top_eV": {"+1": -0.99, "0": null, "-1": 3.22}, "formation_energy_with_fermi_level_in_mid_gap_eV": 0.17, "growth_for_these_energies": {"favours_the_defect": "most", "chemical_potentials_from_elements_at_0_K_eV": {"F": -3.4, "S": -0.52}, "in_equilibrium_with": ["solid Sn₂S₃ from the Materials Project", "solid Sn₃F₈ from the Materials Project"]}, "unpaired_electrons": {"+1": 0, "0": 1}}, "ground_state": {"method": "r²SCAN+rVV10", "program": "our DFT code", "energy_above_hull_meV_per_atom": 0, "magnetic_order": "none"}, "notes_on_the_results": {"notes": ["Aligned by the mean electrostatic potential, HSE06's valence-band top lies 0.39 eV below r²SCAN+rVV10's, and its conduction-band bottom 0.19 eV above r²SCAN+rVV10's, whose gap is 1.74 eV with the supercell's settings. These values leave out spin–orbit coupling, which hardly changes the ground state's gap. Unless it is said below, a deep level stays put while those edges move, so its depth changes by that edge's shift.", "It isn't known whether the defect can turn negative.", "At a charge of +1, it has 3 Sn at 2.35 to 2.43 Å, where S had 3 Sn at 2.57 Å, and lies 0.6 Å off the site. At a charge of 0 the defect has the localised electron. 33% of its orbital is on one Sn, with 42% in all on four S nearby. The Sn's bond to F, of 2.43 Å, lengthens by 0.25 Å, and its 5 bonds to S, of 2.51 to 2.55 Å, lengthen by between 0.04 and 0.11 Å.", "At a charge of −1 it or the atoms near it can rearrange, but the best such structure that was found misses being stable by 0.10 eV where it comes nearest: it has 3 Sn at 2.23 to 2.67 Å, where S had 3 Sn at 2.57 Å, and lies 0.7 Å off the site.", "The following capture's numbers are only for information, and aren't settled, since the energy of one of its two charges isn't. At a charge of 0 the defect can capture a hole from the valence-band top, which frees 1.79 eV. The atoms then move, by 3.0 amu^½ Å in mass-weighted distance, and give 0.53 eV to phonons, so the emission peaks at 1.26 eV. Of that relaxation, 0.15 eV is the correction for the cell's size, mostly for the ions' polarisation beyond it. The motion and its forces are only those within the cell. By the forces that set off that motion, the phonons' mean energy is 29 meV, and so the Huang–Rhys factor is 18. That makes the band 0.29 eV wide at half its height in the cold, and 0.41 eV at 300 K. The two states' parabolas cross 0.76 eV up, which is the classical barrier to capture without light. Any error in HSE06's gap passes into these energies.", "At a charge of 0 the electron is loosely trapped. In our tests such ones came out up to 1.1 eV deeper than in HSE06, so that charge's energy and levels aren't settled.", "These numbers aren't settled, and are only for information. With the Fermi level at the valence-band top, the formation energy came out at 0.80 eV at a charge of 0. A localised carrier's energy is from an orbital of the distorted cell without it, and moves with its band edge from r²SCAN to HSE06. Counted from the valence-band top, the runs put the level (+1/0) at 1.79 eV.", "F₂ is taken as no richer than at 1000 K and 1 bar, and all else is at 0 K. With the Fermi level less than 0.99 eV above the valence-band top its energy is below zero, so it would form until it had pushed the Fermi level back."]}, "run_times": {"this_property": ["Our DFT code, r²SCAN single point, 2 runs (3 atoms): 3 s (196 k-points) and 4 s (700 k-points) on 4 vCPUs.", "Our DFT code, r²SCAN single point with band energies, 4 runs (3 atoms): from 3 s (196 k-points, bands at 32 k-points) to 7 s (288 k-points, bands at 4 k-points) on 4 vCPUs, summing to 18 s.", "Our DFT code, HSE06 single point with band energies (3 atoms, 196 k-points, bands at 3 k-points): 13 s on 16 vCPUs (AMD EPYC).", "Our DFT code, r²SCAN DFPT Γ-point phonons, permittivity and Born charges with their ground state (3 atoms, 243 k-points, further k-points of its own for the field's response): 20 s on 4 vCPUs (AMD EPYC).", "pydefect, finite-size charge corrections, 12 runs: 2 to 4 s each on 4 vCPUs, summing to 36 s.", "Its runs, timed or not, include those on the perfect crystal, and any on an element, but not those behind its hull of competing phases."]}}